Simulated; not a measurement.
{"fragment": "CH3NCH", "formula": "C2H4N", "covered_by": "Si*, 12 in the cell, or 7.6 a nm²", "face": "IrSi(011)", "about": "Part of a network of reactions for the thermal atomic layer deposition of IrSi on itself. The slab was cut from the crystal at rev-vdW-DF2's lattice (a = 5.556, b = 3.295, c = 6.265 Å), and is 7.4 Å thick, with its lowest 50% of atoms held and Si outermost. In rev-vdW-DF2 it had the lowest surface energy, by only 1 to 3%, of 38 endings of 9 low-index faces that aren't polar, each in its smallest cell, at chemical potentials midway between those of the film's equilibria with its two neighbouring solids. In rev-vdW-DF2's tests of this slab with Cl, CO and an adatom, a finer k-mesh than the energies' moved an energy of adsorption by up to 0.03 eV (1.6%), and more held layers by 0.07 eV (4.1%), where the percentages are of those energies' mean size.", "method": "Plane-wave PAW DFT in our DFT code. rev-vdW-DF2 made the structures and vibrations, from starts that learned potentials proposed, and r²SCAN+rVV10, optB88-vdW and RPBE are single points on those structures. optB88-vdW is close kin to rev-vdW-DF2, so their agreement shows little. RPBE has no dispersion, so it binds large fragments too weakly, to the slab and to each other. A star marks what is adsorbed. Energies are electronic, with no zero-point energy unless they say so. PET-MAD ran with D3 dispersion. The slab is Ir48Si48, with its lowest 48 atoms held, in a cell of 1.57 nm² by 25 Å, with a dipole correction. Its k-mesh is 2×2 shifted for structures and 2×2 shifted for energies, which are extrapolated from a Gaussian smearing of 0.2 eV. Each energy had a search for lower electronic states. rev-vdW-DF2's also tested for a magnet, and the other methods have spin only where it found one. In a bond or a structure the slab's atoms are marked (s) and the layer's (l), and z is from the slab's highest atom under the layer alone. Atoms count as bonded within 1.22 times the sum of their covalent radii plus 0.1 Å, and hollows of different stacking aren't told apart. Wavenumbers are with the slab held still, so by the reduced mass the stretch of a bond to one of its atoms is too low, by up to about half where that atom is much the lighter. The layer is held still too, so the stretch of a heavy atom's bond to one of its light atoms can be several times too low. The layer serves as the surface. Its atoms stay near their places in the lowest arrangement found in which all touch the slab, and none of the slab's moves by over about 1.8 Å. Each energy is taken against that layer alone. Whatever the equation names is added to the whole layer. Whether such a layer would form, or last at a process's temperature, isn't tested here.", "the_layer_alone_in_rev-vdW-DF2": {"copies_by_their_bonds": {"Si to 2 Ir and 1 Si": 8, "Si to 2 Ir": 4}, "contacts_of_bonding_length_between_copies": {"Si–Si": 12}}, "known_errors": ["Against 9 binding energies of H, O and small molecules on Ru, Rh and Ir, derived from measurements, the mean absolute error was 0.33 eV (29% of the mean size) in rev-vdW-DF2, 0.49 (43%) in r²SCAN+rVV10, 0.33 (29%) in optB88-vdW and 0.29 (25%) in RPBE. In rev-vdW-DF2, all of them were too strong. RPBE's error is mostly that of NH₃ and two alkanes, which it binds too weakly or not at all. In rev-vdW-DF2, 7 differences between them of over 0.2 eV (0.61 on average) were 25% off, and 100% had the right sign. So rev-vdW-DF2 missed our pass mark (0.2 eV and 25%, with differences under 50% off and 85% right in sign). Trends between faces are barely tested. No measured case had a halogen, a precursor or a large ligand, or was on Mo or a compound.", "That check is of clean faces. Among spectators only two values were checked, water's binding among O on Ru and CO's barrier to burning among O on Rh (with 0.44 of a layer, against the measured 0.5), and the mean absolute error was 0.18 eV (20% of the mean size) in rev-vdW-DF2, 0.33 (37%) in r²SCAN+rVV10, 0.18 (21%) in optB88-vdW and 0.27 (30%) in RPBE. These are too few for a pass.", "A lower arrangement may exist. A fragment that is no step's reactant has seldom had such a start.", "Of 161 random states and tops on covered faces, a search twice as long from another seed found one lower by over 0.1 eV for 29 (18%), by 1.12 eV at most, and only a higher one for 25. It found one for 1 of the 2 that had none.", "In 14 random cases with no spin in the narrower cells, VASP's r²SCAN+rVV10 gave the saddles' heights over their two ends within 0.008 eV of this program's on average (1.0% of their mean size), and 0.04 eV at worst."], "search": "The learned potential PET-MAD relaxed 112 starts, and then 64 changes to the lowest. Another learned potential relaxed the lowest again, with more starts. DFT relaxed 3 of the proposed structures.", "reaction": "2 CH4(g) + NH3(g) → CH3NCH* + 3.5 H2(g)", "its_energy_eV": {"covered": {"rev-vdW-DF2": 0.64, "r²SCAN+rVV10": 0.65, "optB88-vdW": 0.56, "RPBE": 1.8, "range": "1.24 eV, 136% of their mean size (0.09 eV without RPBE)", "signs": "agree"}, "clean": {"rev-vdW-DF2": 1.47, "r²SCAN+rVV10": 1.61, "optB88-vdW": 1.47, "RPBE": 2.42}}, "rise_from_the_clean_face_eV": {"rev-vdW-DF2": -0.83, "r²SCAN+rVV10": -0.96, "optB88-vdW": -0.91, "RPBE": -0.62, "range": "0.34 eV, 41% of their mean size (0.13 eV without RPBE)", "signs": "agree"}, "in_rev-vdW-DF2": {"bonded": "C to 2 Si; N to 1 Si", "bonded_on_the_clean_face": "C to 1 Ir and 1 Si; N to 1 Si", "bonds_to_the_slab_Å": {"C1–Si(l)": [1.96, 1.97], "N3–Si(s)": [1.79]}, "own_bonds_Å": {"C1–H2": 1.1, "C1–N3": 1.43, "N3–C4": 1.45, "C4–H5": 1.1, "C4–H6": 1.11, "C4–H7": 1.1}, "bader_charge_e": -1.77, "bader_charges_e": {"C1": -0.81, "H2": 0.04, "N3": -1.38, "C4": 0.34, "H5": 0.02, "H6": 0.01, "H7": 0.01}, "work_function_eV": {"the_layer_alone": 4.72, "with_it": 4.38}, "structure_Å": "C1 0.00 0.00 1.90; H2 -0.25 0.19 2.96; N3 1.19 -0.79 1.73; C4 2.05 -1.00 2.88; H5 2.83 -1.74 2.64; H6 2.55 -0.06 3.20; H7 1.46 -1.39 3.73; Si(l) 0.40 1.66 0.93; Si(l) -1.38 -1.04 0.98; Si(s) 1.57 -0.99 0.00"}, "run_times": ["a search for a fragment's layers with the learned potential PET-MAD (132 atoms): 5,184 s on 16 vCPUs (AMD EPYC).", "anneals by molecular dynamics, and relaxations with a learned potential, and not DFT (108 atoms): 85 s on one shared H100.", "relaxations with a learned potential, and not DFT, 2 runs (108 to 115 atoms): 2 to 34 s each on one shared H100.", "rev-vdW-DF2 relaxation of a slab in our DFT code, 8 runs (108 to 115 atoms): 76 to 542 s each on 16 vCPUs (AMD EPYC, Intel Xeon).", "rev-vdW-DF2 single point on a slab in our DFT code, with a search for lower electronic states, 4 runs (108 to 115 atoms): 108 to 373 s each on 16 vCPUs (AMD EPYC, Intel Xeon).", "a search for a fragment's poses with the learned potential PET-MAD (115 atoms): 489 s on 16 vCPUs (Intel Xeon).", "r²SCAN+rVV10 single point on a slab in our DFT code, with a search for lower electronic states, 2 runs (108 to 115 atoms): 137 to 508 s each on 16 vCPUs (AMD EPYC, Intel Xeon).", "optB88-vdW single point on a slab in our DFT code, with a search for lower electronic states, 2 runs (108 to 115 atoms): 44 to 134 s each on 16 vCPUs (AMD EPYC, Intel Xeon).", "RPBE single point on a slab in our DFT code, with a search for lower electronic states, 2 runs (108 to 115 atoms): 38 to 56 s each on 16 vCPUs (AMD EPYC).", "rev-vdW-DF2 force constants of an adsorbate by finite differences in our DFT code, 2 runs (115 atoms): 546 to 646 s each on 16 vCPUs (AMD EPYC)."]}